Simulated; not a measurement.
{"film": "amorphous Ga₂O₃", "gas": "H₂", "bond": "Ga–O", "reaction": "Ga–O + H₂ → Ga–H + H–O", "method": "Plane-wave PAW DFT in VASP 6.6.1, at Γ, in fixed periodic cells with one molecule and no spin. The learned potential PET-MAD, with D3(BJ), proposed paths from each bond's roomiest sides, chose the bonds that DFT repeats, and chose the optimiser's steps. r²SCAN+rVV10 converged every minimum and saddle on its own forces at 400 eV, and relaxed down both sides of each saddle. Vibrations, and the energies that an outcome or a doubt quotes, are also at those settings. The other energies are single points at those structures, at 600 eV and with harder PAW datasets for most non-metals, in r²SCAN+rVV10, r²SCAN, rev-vdW-DF2 and PBE0-D3(BJ), of which the last three may prefer other structures. The top and the products were also tried as a triplet and with opposed spins, in r²SCAN+rVV10.", "cells": "The film is modelled by 6 periodic cells, with no surface, which were chosen from 8 for a low energy and a wide gap. First the learned potential PET-MAD-S 1.6 quenched them from the melt at a median of about 50 K/ps, with springs to keep hot anions from pairing. r²SCAN, in an earlier build of our DFT code, then aged each by keeping whichever of over 100 local disturbances lowered it, and r²SCAN+rVV10 relaxed it to zero stress. This record uses 3 of them, with their atoms relaxed again in VASP.", "atoms_in_a_cell": {"Ga": 42, "O": 63}, "check_against_measurements": "These reactions missed our check against the literature, which is thin, and covers only H₂O and H₂ at Si–O, Ge–O, Si–Si and Si–N. With zero-point energies, r²SCAN+rVV10's lowest energies of reaction were 0.5 to 1.6 eV under four measured enthalpies, in silica, a sodium silicate and amorphous silicon, with one sign right. That mean error of 1.1 eV, or 530% of their size, misses both our first mark of 35% and the looser 0.3 eV that replaced it. Looking afterwards, we found each measured value between our lowest and typical ones, so these quickly made cells' most strained bonds are probably weaker than those that such measurements see. Only two of three measured orders were right, as H₂ came out harder to free from silicon than from its nitride. Two barriers met their mark of 25% on average, which says little: H₂'s release from silicon was 36% too high, and SiO₂'s typical barrier for H₂O matched a value that a model only extrapolates from the growth of cracks.", "known_errors": "In 14 such reactions of small molecules, all four functionals put the top too low against CCSD(T), by 0.16 to 0.23 eV on average (12 to 18%). So their agreement doesn't bound the error, and a rate may be 10³ to 10⁴ times too high at 25 °C, though tunnelling would raise the true one. Their energies of reaction were 0.03 to 0.05 eV off (4 to 8%). At 26 bonds in films, none of them a sulphide or selenide, our second DFT code agreed in r²SCAN+rVV10 to about 0.01 eV (1 to 2%). So did a 2×2×2 mesh, but for In₂O₃ and silicon's Si–Si, where it was 0.05 to 0.08 eV higher (3 to 13%). The search can miss the molecule's lowest pose near a bond, which leaves a barrier too low. The rest is by the learned potential. In a cell twice as wide, tops moved by 0.05 eV on average (3%) and products by 0.08 eV (13%), mostly down. The choice of random bonds leaves a typical value unsure by about 0.2 eV (11% of a top, and 27% of an energy of reaction), and a lowest value depends on these cells' few most strained bonds. The search is less sure in a film with a metal. In three of six such cases, twice the effort found a top or products 0.3 to 0.4 eV lower (about half the lowest values' mean size). It moved medians by up to 0.4 eV (45% of their mean size) for H₂O, and by up to 1.9 eV (160%) for HBr in Al₂O₃, so a large molecule's typical values in a dense film mean little.", "definitions": "The molecule H–Y splits across one of the film's bonds M–X, to give M–Y and X–H. Here M is Ga, X is O, and Y is the molecule's other H. At a metal, Y usually ends among several cations, of which M is only one and needn't be the nearest, so a film's different bonds can give much the same products. H₂ might instead reduce the cations, with both H on O, which wasn't searched, and may end far lower. Energies over the free gas include the strain of making room in a cell of fixed volume, which a surface would spare, and which can outweigh the bonds' own energies in a dense film or for a large molecule. The molecule reacts alone, inside the film. A second molecule, a surface, a charge or a radical can lower the barrier greatly. Other reactions, as where H goes to an atom that isn't bonded to M, weren't searched, and may be easier or end lower. These products too may lie lower once they have moved further apart. The top is the path's highest saddle, and the barrier counts from the lowest minimum found before it, which is usually the intact molecule near the bond or bound to M. Its way through the film to that minimum isn't included, and may be the slower step. The potential also proposed other forms of the molecule and of the products near the path's two ends, and the ways between those and the path weren't followed. The energy of reaction is that of the products' lowest form found. Where the film relaxed lower once the gas was taken away, energies count from that. Rates are for one bond, by harmonic transition-state theory, with no tunnelling or back reaction. Only the molecule, M, X and X's own H vibrate, none more softly than 60 cm⁻¹. A prefactor goes with the barrier as given, and so holds the zero-point term. The rate at 1 bar is the rate once there times the chance that a molecule is there, in equilibrium with an ideal gas, and free energies have each gas at 1 bar. The film needn't last at these temperatures.", "search": "The cells have 575 such bonds. The potential searched 24 at random, and 24 more whose tops or products were their cell's lowest in a quicker look at the rest. At the random ones it found a saddle at 19, products that didn't last at 3, the molecule falling apart once it was put there at 1 and the molecule splitting at another bond first at 1. Those counts aren't DFT's.", "summary_eV": {"the lowest top over the free gas": {"r²SCAN+rVV10": 0.39, "r²SCAN": 0.51, "rev-vdW-DF2": 0.38, "PBE0-D3(BJ)": 0.4, "note": "With the gas taken from the path's start, the film relaxes to a form 0.20 eV over its first, so energies over the bare film may be too high by as much, and the barrier off by as much."}, "the barrier at the bond with the lowest top": {"r²SCAN+rVV10": 0.51, "r²SCAN": 0.51, "rev-vdW-DF2": 0.45, "PBE0-D3(BJ)": 0.54, "note": "With the gas taken from the path's start, the film relaxes to a form 0.20 eV over its first, so energies over the bare film may be too high by as much, and the barrier off by as much."}, "the lowest energy of reaction": {"r²SCAN+rVV10": -0.66, "r²SCAN": -0.52, "rev-vdW-DF2": -0.52, "PBE0-D3(BJ)": -0.69, "note": "H₂ might instead reduce the cations, with both H on O, which wasn't searched, and may end far lower. M and X stay bonded."}, "a typical top over the free gas": {"r²SCAN+rVV10": 2.16, "r²SCAN": 2.29, "rev-vdW-DF2": 2.22, "PBE0-D3(BJ)": 2.18, "note": "It's over 3 bonds. M and X stay bonded at 1 of them. A doubt at one of them: The path's own end is only 0.17 eV under its top, so the way on to the products' lowest form may pass higher."}, "a typical barrier": {"note": "None is given at a metal, where it would mostly measure dragging a bound molecule from another cation to a crowded bond."}, "a typical energy of reaction": {"r²SCAN+rVV10": 1.04, "r²SCAN": 1.17, "rev-vdW-DF2": 1.12, "PBE0-D3(BJ)": 1.01, "note": "It's over 3 bonds. M and X stay bonded at 1 of them."}}, "methods_agree_on": {"the sign of the lowest energy of reaction": true, "the sign of a typical energy of reaction": true, "the order of the bonds' tops": true, "the order of their energies of reaction": true}, "bonds": [{"cell": 1, "atoms_M_and_X": [14, 69], "chosen_for": "a low top", "outcome": "The path has one saddle. The barrier counts from another minimum of the molecule's, which lies 0.21 eV under the path's start. That minimum was found close by in another search, which may not be among these runs.", "over_the_free_gas_and_the_bare_film_eV": {"before the top": {"r²SCAN+rVV10": -0.12, "r²SCAN": 0.0, "rev-vdW-DF2": -0.07, "PBE0-D3(BJ)": -0.13}, "top": {"r²SCAN+rVV10": 0.39, "r²SCAN": 0.51, "rev-vdW-DF2": 0.38, "PBE0-D3(BJ)": 0.4}, "products": {"r²SCAN+rVV10": -0.29, "r²SCAN": -0.16, "rev-vdW-DF2": -0.28, "PBE0-D3(BJ)": -0.32}}, "barrier_eV": {"r²SCAN+rVV10": 0.51, "r²SCAN": 0.51, "rev-vdW-DF2": 0.45, "PBE0-D3(BJ)": 0.54}, "r²SCAN+rVV10": {"zero-point_energies_to_add_eV": {"before the top": 0.1, "top": 0.12, "products": 0.23}, "top's_imaginary_wavenumber_with_the_rest_of_the_film_held_per_cm": 445, "bare_film": {"M's_neighbours_Å": "O 1.79, O 1.85, O 1.89, O 1.91", "X's_neighbours_Å": "Ga 1.79, Ga 1.81", "angles_at_X_from_M_degrees": [103], "distances_Å": {"M–X": 1.79}, "Bader_charges": {"M": 1.9, "X": -1.23}, "gap_at_Γ_eV": {"r²SCAN+rVV10": 2.6, "PBE0-D3(BJ)": 4.58}}, "before the top": {"distances_Å": {"M–X": 1.79, "M–Y": 3.39, "Y–H": 0.75, "X–H": 2.35}, "Bader_charges": {"M": 1.91, "X": -1.23, "Y": -0.04, "H": 0.03}, "Y's_neighbours_Å": "H 0.75", "gap_at_Γ_eV": {"r²SCAN+rVV10": 2.64, "PBE0-D3(BJ)": 4.62}}, "top": {"distances_Å": {"M–X": 2.8, "M–Y": 1.88, "Y–H": 0.85, "X–H": 1.52}, "Bader_charges": {"M": 1.93, "X": -1.27, "Y": -0.26, "H": 0.28}, "other_bonds_changed": {"made": {"Ga–O(X)": 1, "Ga(M)–O": 1, "Ga–O": 1}, "parted": {"Ga–O": 4}}, "gap_at_Γ_eV": {"r²SCAN+rVV10": 2.68, "PBE0-D3(BJ)": 4.66}}, "products": {"distances_Å": {"M–X": 2.9, "M–Y": 1.55, "Y–H": 2.85, "X–H": 0.98}, "Bader_charges": {"M": 1.7, "X": -1.29, "Y": -0.34, "H": 0.64}, "Y's_neighbours_Å": "Ga 1.55", "other_bonds_changed": {"made": {"Ga–O(X)": 1, "Ga(M)–O": 1, "Ga–O": 1}, "parted": {"Ga–O": 4}}, "gap_at_Γ_eV": {"r²SCAN+rVV10": 2.56, "PBE0-D3(BJ)": 4.34}}, "atoms_about_M_at_the_top_Å": "Ga(M) 0.00 0.00 0.00; O 0.79 0.99 1.35; H(Y) 1.52 0.05 -1.09; O -0.52 1.72 -0.61; O -1.82 -0.57 -0.01; O 0.23 -1.80 0.71; H(H) 1.18 -0.58 -1.55; O(X) 0.41 -1.74 -2.16; Ga -1.64 -1.89 1.35; Ga -0.13 2.70 1.04; Ga 0.16 -2.90 -0.77; Ga -0.01 -2.22 -3.89; O -1.87 -1.71 -3.76; O 1.47 -4.16 -1.14; O 2.35 0.16 -4.21; Ga 2.67 -3.66 -2.48; O 2.04 -2.68 -4.11", "rates": {"25 °C": {"log10_prefactor_per_s": 12.0, "log10_rate_once_there_per_s": 3.3, "log10_rate_at_1_bar_per_s": -1.1, "its_range_over_the_methods": [-3.2, -1.0], "free_energy_of_reaction_eV": 0.24}, "400 °C": {"log10_prefactor_per_s": 11.9, "log10_rate_once_there_per_s": 8.1, "log10_rate_at_1_bar_per_s": 3.2, "its_range_over_the_methods": [2.2, 3.2], "free_energy_of_reaction_eV": 0.73}, "900 °C": {"log10_prefactor_per_s": 11.8, "log10_rate_once_there_per_s": 9.6, "log10_rate_at_1_bar_per_s": 4.6, "its_range_over_the_methods": [4.1, 4.7], "free_energy_of_reaction_eV": 1.37}}}, "doubts": ["Some of these results are doubtful; see the notes after them."], "notes_on_the_results": {"doubts": ["With the gas taken from the path's start, the film relaxes to a form 0.20 eV over its first, so energies over the bare film may be too high by as much, and the barrier off by as much."]}}, {"cell": 1, "atoms_M_and_X": [41, 50], "chosen_for": "being typical", "outcome": "The path has one saddle. With the rest of the film held, the reacting atoms have no unstable vibration at the top, so their softest stands in for it, and any rate is rougher.", "over_the_free_gas_and_the_bare_film_eV": {"before the top": {"r²SCAN+rVV10": 1.0, "r²SCAN": 1.12, "rev-vdW-DF2": 1.02, "PBE0-D3(BJ)": 0.97}, "top": {"r²SCAN+rVV10": 2.23, "r²SCAN": 2.37, "rev-vdW-DF2": 2.2, "PBE0-D3(BJ)": 2.27}, "products": {"r²SCAN+rVV10": 1.18, "r²SCAN": 1.31, "rev-vdW-DF2": 1.28, "PBE0-D3(BJ)": 1.14}}, "barrier_eV": {"r²SCAN+rVV10": 1.23, "r²SCAN": 1.24, "rev-vdW-DF2": 1.18, "PBE0-D3(BJ)": 1.3}, "r²SCAN+rVV10": {"zero-point_energies_to_add_eV": {"before the top": 0.21, "top": 0.17, "products": 0.24}, "bare_film": {"M's_neighbours_Å": "O 1.82, O 1.85, O 1.86, O 1.87", "X's_neighbours_Å": "Ga 1.86, Ga 1.87, Ga 1.92", "angles_at_X_from_M_degrees": [111, 121], "distances_Å": {"M–X": 1.87}, "Bader_charges": {"M": 1.91, "X": -1.29}, "gap_at_Γ_eV": {"r²SCAN+rVV10": 2.6, "PBE0-D3(BJ)": 4.58}}, "before the top": {"distances_Å": {"M–X": 1.89, "M–Y": 2.8, "Y–H": 0.75, "X–H": 2.43}, "Bader_charges": {"M": 1.91, "X": -1.29, "Y": 0.08, "H": -0.1}, "Y's_neighbours_Å": "H 0.75", "other_bonds_changed": {"parted": {"Ga–O": 1}}, "gap_at_Γ_eV": {"r²SCAN+rVV10": 2.62, "PBE0-D3(BJ)": 4.6}}, "top": {"distances_Å": {"M–X": 3.1, "M–Y": 1.72, "Y–H": 0.87, "X–H": 1.35}, "Bader_charges": {"M": 1.86, "X": -1.23, "Y": -0.33, "H": 0.32}, "other_bonds_changed": {"made": {"Ga(M)–O": 1}, "parted": {"Ga–O": 1}}, "gap_at_Γ_eV": {"r²SCAN+rVV10": 2.25, "PBE0-D3(BJ)": 4.07}}, "products": {"distances_Å": {"M–X": 3.12, "M–Y": 1.88, "Y–H": 3.72, "X–H": 0.98}, "Bader_charges": {"M": 1.86, "X": -1.32, "Y": -0.48, "H": 0.64}, "Y's_neighbours_Å": "Ga 1.68, Ga 1.88", "other_bonds_changed": {"made": {"Ga–H(Y)": 1, "Ga(M)–O": 1}}, "gap_at_Γ_eV": {"r²SCAN+rVV10": 2.4, "PBE0-D3(BJ)": 4.12}}, "atoms_about_M_at_the_top_Å": "Ga(M) 0.00 0.00 0.00; H(Y) 1.44 -0.85 -0.42; O -1.06 -1.42 -0.60; O 1.26 1.38 -0.26; O 0.30 0.05 1.86; O -1.51 1.03 -0.76; H(H) 1.30 -1.50 0.14; Ga 1.24 1.77 1.69; Ga -2.78 -0.75 -0.33; O(X) 1.32 -2.69 0.77; Ga 2.63 1.15 -1.49; O 1.00 -2.31 -2.28; Ga 1.06 -1.35 2.96; O -0.72 -2.17 2.77; Ga 0.89 -3.54 -0.83; O 2.05 0.19 -3.15; O 3.50 -0.62 -1.26; Ga 2.66 -1.50 -2.71; Ga 3.23 -2.70 0.73; O 2.96 -1.87 2.53; O 2.83 -3.87 -0.97; O 0.84 -5.42 -0.36; O 3.57 -4.36 1.59", "rates": {"25 °C": {"log10_prefactor_per_s": 13.5, "log10_rate_once_there_per_s": -7.4, "log10_rate_at_1_bar_per_s": -33.0, "its_range_over_the_methods": [-35.3, -32.5], "free_energy_of_reaction_eV": 1.71}, "400 °C": {"log10_prefactor_per_s": 13.2, "log10_rate_once_there_per_s": 3.9, "log10_rate_at_1_bar_per_s": -11.1, "its_range_over_the_methods": [-12.1, -10.9], "free_energy_of_reaction_eV": 2.2}, "900 °C": {"log10_prefactor_per_s": 13.0, "log10_rate_once_there_per_s": 7.7, "log10_rate_at_1_bar_per_s": -3.7, "its_range_over_the_methods": [-4.3, -3.6], "free_energy_of_reaction_eV": 2.84}}}}, {"cell": 2, "atoms_M_and_X": [22, 49], "chosen_for": "being typical", "outcome": "The path has one saddle. M and X stay bonded in the products.", "over_the_free_gas_and_the_bare_film_eV": {"before the top": {"r²SCAN+rVV10": 0.03, "r²SCAN": 0.16, "rev-vdW-DF2": 0.13, "PBE0-D3(BJ)": 0.01}, "top": {"r²SCAN+rVV10": 2.11, "r²SCAN": 2.24, "rev-vdW-DF2": 2.22, "PBE0-D3(BJ)": 2.13}, "products": {"r²SCAN+rVV10": 0.93, "r²SCAN": 1.07, "rev-vdW-DF2": 0.99, "PBE0-D3(BJ)": 0.91}}, "barrier_eV": {"r²SCAN+rVV10": 2.08, "r²SCAN": 2.08, "rev-vdW-DF2": 2.09, "PBE0-D3(BJ)": 2.12}, "r²SCAN+rVV10": {"zero-point_energies_to_add_eV": {"before the top": 0.1, "top": 0.12, "products": 0.22}, "top's_imaginary_wavenumber_with_the_rest_of_the_film_held_per_cm": 855, "bare_film": {"M's_neighbours_Å": "O 1.84, O 1.88, O 1.91, O 1.96, O 2.13", "X's_neighbours_Å": "Ga 1.81, Ga 1.84, Ga 2.08", "angles_at_X_from_M_degrees": [99, 129], "distances_Å": {"M–X": 1.84}, "Bader_charges": {"M": 1.94, "X": -1.28}, "gap_at_Γ_eV": {"r²SCAN+rVV10": 2.4, "PBE0-D3(BJ)": 4.38}}, "before the top": {"distances_Å": {"M–X": 1.85, "M–Y": 3.07, "Y–H": 0.75, "X–H": 2.89}, "Bader_charges": {"M": 1.94, "X": -1.28, "Y": 0.03, "H": -0.03}, "Y's_neighbours_Å": "H 0.75", "gap_at_Γ_eV": {"r²SCAN+rVV10": 2.48, "PBE0-D3(BJ)": 4.46}}, "top": {"distances_Å": {"M–X": 2.37, "M–Y": 1.77, "Y–H": 0.99, "X–H": 1.24}, "Bader_charges": {"M": 1.88, "X": -1.24, "Y": -0.34, "H": 0.35}, "other_bonds_changed": {"made": {"Ga–O": 1}}, "gap_at_Γ_eV": {"r²SCAN+rVV10": 2.48, "PBE0-D3(BJ)": 4.45}}, "products": {"distances_Å": {"M–X": 2.07, "M–Y": 1.7, "Y–H": 3.12, "X–H": 0.98}, "Bader_charges": {"M": 1.84, "X": -1.29, "Y": -0.45, "H": 0.62}, "Y's_neighbours_Å": "Ga 1.70, Ga 1.88", "gap_at_Γ_eV": {"r²SCAN+rVV10": 2.54, "PBE0-D3(BJ)": 4.51}}, "atoms_about_M_at_the_top_Å": "Ga(M) 0.00 0.00 0.00; H(Y) 0.74 -0.07 1.60; H(H) 0.03 -0.77 1.63; O -0.21 -0.97 -1.57; O -0.51 1.78 0.42; O 1.75 0.75 -0.49; O -2.14 -0.25 0.01; O(X) -0.72 -1.73 1.45; O 1.72 -2.09 -0.27; Ga 1.30 2.39 0.30; Ga -2.22 1.68 -0.50; O -1.22 1.56 -2.15; Ga -2.53 -0.90 1.83; O -1.70 0.50 2.82; Ga 0.32 -2.50 2.74; O -0.01 -1.44 4.18; O -3.01 -2.72 2.39; O -0.39 -4.14 3.12", "rates": {"25 °C": {"log10_prefactor_per_s": 12.0, "log10_rate_once_there_per_s": -23.1, "log10_rate_at_1_bar_per_s": -30.1, "its_range_over_the_methods": [-32.3, -30.1], "free_energy_of_reaction_eV": 1.45}, "400 °C": {"log10_prefactor_per_s": 11.9, "log10_rate_once_there_per_s": -3.7, "log10_rate_at_1_bar_per_s": -9.7, "its_range_over_the_methods": [-10.7, -9.7], "free_energy_of_reaction_eV": 1.93}, "900 °C": {"log10_prefactor_per_s": 11.7, "log10_rate_once_there_per_s": 2.8, "log10_rate_at_1_bar_per_s": -2.8, "its_range_over_the_methods": [-3.3, -2.8], "free_energy_of_reaction_eV": 2.58}}}}, {"cell": 2, "atoms_M_and_X": [37, 62], "chosen_for": "a low top and low products", "outcome": "The path has one saddle. The products' lowest form is 0.21 eV under the path's own end. M and X stay bonded in the products.", "over_the_free_gas_and_the_bare_film_eV": {"before the top": {"r²SCAN+rVV10": 0.22, "r²SCAN": 0.34, "rev-vdW-DF2": 0.36, "PBE0-D3(BJ)": 0.2}, "top": {"r²SCAN+rVV10": 0.57, "r²SCAN": 0.7, "rev-vdW-DF2": 0.68, "PBE0-D3(BJ)": 0.58}, "products": {"r²SCAN+rVV10": -0.66, "r²SCAN": -0.52, "rev-vdW-DF2": -0.52, "PBE0-D3(BJ)": -0.69}}, "barrier_eV": {"r²SCAN+rVV10": 0.35, "r²SCAN": 0.35, "rev-vdW-DF2": 0.32, "PBE0-D3(BJ)": 0.37}, "r²SCAN+rVV10": {"zero-point_energies_to_add_eV": {"before the top": 0.17, "top": 0.1, "products": 0.24}, "top's_imaginary_wavenumber_with_the_rest_of_the_film_held_per_cm": 598, "bare_film": {"M's_neighbours_Å": "O 1.78, O 1.87, O 1.89, O 1.92", "X's_neighbours_Å": "Ga 1.78, Ga 1.82", "angles_at_X_from_M_degrees": [140], "distances_Å": {"M–X": 1.78}, "Bader_charges": {"M": 1.94, "X": -1.29}, "gap_at_Γ_eV": {"r²SCAN+rVV10": 2.4, "PBE0-D3(BJ)": 4.38}}, "before the top": {"distances_Å": {"M–X": 1.79, "M–Y": 2.46, "Y–H": 0.76, "X–H": 2.01}, "Bader_charges": {"M": 1.94, "X": -1.29, "Y": -0.02, "H": 0.01}, "Y's_neighbours_Å": "H 0.76", "gap_at_Γ_eV": {"r²SCAN+rVV10": 2.53, "PBE0-D3(BJ)": 4.5}}, "top": {"distances_Å": {"M–X": 1.84, "M–Y": 2.47, "Y–H": 0.96, "X–H": 1.27}, "Bader_charges": {"M": 1.94, "X": -1.25, "Y": -0.4, "H": 0.4}, "gap_at_Γ_eV": {"r²SCAN+rVV10": 2.6, "PBE0-D3(BJ)": 4.35}}, "products": {"distances_Å": {"M–X": 1.95, "M–Y": 1.55, "Y–H": 3.4, "X–H": 0.97}, "Bader_charges": {"M": 1.73, "X": -1.3, "Y": -0.36, "H": 0.63}, "Y's_neighbours_Å": "Ga 1.55", "other_bonds_changed": {"made": {"Ga–O": 1}, "parted": {"Ga–O": 1}}, "gap_at_Γ_eV": {"r²SCAN+rVV10": 2.66, "PBE0-D3(BJ)": 4.64}}, "atoms_about_M_at_the_top_Å": "Ga(M) 0.00 0.00 0.00; O(X) 0.75 -0.34 -1.65; O 1.37 0.28 1.21; O -1.01 -1.56 0.17; O -1.37 1.19 0.55; H(H) 0.54 0.89 -1.87; H(Y) 0.29 1.79 -1.68; Ga 1.59 -1.71 -2.63; O 1.70 3.11 0.50; O 3.04 1.52 -1.45; O 0.32 -3.25 -2.17; Ga 0.15 2.79 -3.24; O -1.71 2.55 -3.08; O 1.04 1.29 -4.03; Ga 2.63 3.38 -1.09; Ga 2.72 1.36 -3.27; O 0.51 -1.73 -4.19; O -0.25 4.31 -1.93; O 1.94 3.44 -2.88", "rates": {"25 °C": {"log10_prefactor_per_s": 13.7, "log10_rate_once_there_per_s": 7.8, "log10_rate_at_1_bar_per_s": -3.9, "its_range_over_the_methods": [-6.0, -3.9], "free_energy_of_reaction_eV": -0.12}, "400 °C": {"log10_prefactor_per_s": 13.1, "log10_rate_once_there_per_s": 10.5, "log10_rate_at_1_bar_per_s": 1.8, "its_range_over_the_methods": [0.9, 1.8], "free_energy_of_reaction_eV": 0.35}, "900 °C": {"log10_prefactor_per_s": 12.8, "log10_rate_once_there_per_s": 11.3, "log10_rate_at_1_bar_per_s": 3.8, "its_range_over_the_methods": [3.3, 3.8], "free_energy_of_reaction_eV": 0.99}}}}, {"cell": 3, "atoms_M_and_X": [17, 62], "chosen_for": "being typical", "outcome": "The path has one saddle. The products' lowest form is 0.95 eV under the path's own end.", "over_the_free_gas_and_the_bare_film_eV": {"before the top": {"r²SCAN+rVV10": 0.62, "r²SCAN": 0.75, "rev-vdW-DF2": 0.72, "PBE0-D3(BJ)": 0.6}, "top": {"r²SCAN+rVV10": 2.15, "r²SCAN": 2.27, "rev-vdW-DF2": 2.24, "PBE0-D3(BJ)": 2.15}, "products": {"r²SCAN+rVV10": 1.0, "r²SCAN": 1.13, "rev-vdW-DF2": 1.08, "PBE0-D3(BJ)": 0.98}}, "barrier_eV": {"r²SCAN+rVV10": 1.53, "r²SCAN": 1.53, "rev-vdW-DF2": 1.52, "PBE0-D3(BJ)": 1.55}, "r²SCAN+rVV10": {"zero-point_energies_to_add_eV": {"before the top": 0.18, "top": 0.14, "products": 0.23}, "top's_imaginary_wavenumber_with_the_rest_of_the_film_held_per_cm": 591, "bare_film": {"M's_neighbours_Å": "O 1.85, O 1.92, O 1.94, O 1.97, O 1.99", "X's_neighbours_Å": "Ga 1.83, Ga 1.86, Ga 1.92", "angles_at_X_from_M_degrees": [113, 115], "distances_Å": {"M–X": 1.92}, "Bader_charges": {"M": 1.98, "X": -1.3}, "gap_at_Γ_eV": {"r²SCAN+rVV10": 2.53, "PBE0-D3(BJ)": 4.52}}, "before the top": {"distances_Å": {"M–X": 1.92, "M–Y": 3.52, "Y–H": 0.75, "X–H": 2.93}, "Bader_charges": {"M": 1.97, "X": -1.3, "Y": -0.04, "H": 0.02}, "Y's_neighbours_Å": "H 0.75", "gap_at_Γ_eV": {"r²SCAN+rVV10": 2.61, "PBE0-D3(BJ)": 4.6}}, "top": {"distances_Å": {"M–X": 2.65, "M–Y": 1.75, "Y–H": 0.93, "X–H": 1.27}, "Bader_charges": {"M": 1.9, "X": -1.27, "Y": -0.32, "H": 0.34}, "gap_at_Γ_eV": {"r²SCAN+rVV10": 2.41, "PBE0-D3(BJ)": 4.21}}, "products": {"distances_Å": {"M–X": 3.69, "M–Y": 1.58, "Y–H": 2.94, "X–H": 0.99}, "Bader_charges": {"M": 1.81, "X": -1.29, "Y": -0.44, "H": 0.65}, "Y's_neighbours_Å": "Ga 1.58, Ga 1.82", "other_bonds_changed": {"made": {"Ga–H(Y)": 1, "Ga–O": 1}, "parted": {"Ga–O": 1}}, "gap_at_Γ_eV": {"r²SCAN+rVV10": 2.54, "PBE0-D3(BJ)": 4.52}}, "atoms_about_M_at_the_top_Å": "Ga(M) 0.00 0.00 0.00; H(Y) -0.20 -0.84 -1.52; O -0.27 1.78 -0.29; H(H) 0.60 -0.45 -1.77; O 1.51 0.48 1.15; O -1.74 -0.83 0.33; O 0.52 -1.86 0.45; O(X) 1.47 0.40 -2.17; Ga -0.85 -2.23 1.63; Ga 1.85 -2.74 -0.53; O -1.60 1.09 -2.79; Ga 0.17 0.91 -3.36; Ga 3.14 0.00 -1.60; Ga -2.36 -2.59 -0.92; O -2.05 -1.88 -2.57; O 1.81 -2.73 -2.32; O 3.68 1.49 -0.80; O -0.10 -0.81 -4.07; Ga 0.89 -2.44 -3.92; O 1.07 2.02 -4.45", "rates": {"25 °C": {"log10_prefactor_per_s": 13.3, "log10_rate_once_there_per_s": -12.5, "log10_rate_at_1_bar_per_s": -31.1, "its_range_over_the_methods": [-33.2, -31.1], "free_energy_of_reaction_eV": 1.54}, "400 °C": {"log10_prefactor_per_s": 13.1, "log10_rate_once_there_per_s": 1.6, "log10_rate_at_1_bar_per_s": -10.1, "its_range_over_the_methods": [-11.0, -10.1], "free_energy_of_reaction_eV": 2.02}, "900 °C": {"log10_prefactor_per_s": 12.9, "log10_rate_once_there_per_s": 6.3, "log10_rate_at_1_bar_per_s": -2.9, "its_range_over_the_methods": [-3.5, -2.9], "free_energy_of_reaction_eV": 2.66}}}, "doubts": ["Some of these results are doubtful; see the notes after them."], "notes_on_the_results": {"doubts": ["The path's own end is only 0.17 eV under its top, so the way on to the products' lowest form may pass higher."]}}], "run_times": ["r²SCAN+rVV10 relaxation of the film alone, in VASP, 3 runs (105 atoms): 396 to 876 s each on 16 vCPUs (AMD EPYC, Intel Xeon).", "a search for the reaction's paths with the learned potential PET-MAD and D3(BJ), 3 runs (107 atoms): 11,296 to 16,658 s each on 8 vCPUs (Intel Xeon).", "r²SCAN+rVV10 search for the saddle and its two sides, in VASP, with the learned potential PET-MAD choosing the steps, 5 runs (107 atoms): 2,603 to 5,904 s each on 16 vCPUs (AMD EPYC, Intel Xeon).", "r²SCAN+rVV10 relaxation of the products, in VASP, with the learned potential PET-MAD choosing the steps, 5 runs (107 atoms): 315 to 829 s each on 16 vCPUs (AMD EPYC, Intel Xeon).", "single points in r²SCAN+rVV10, then rev-vdW-DF2, then r²SCAN, then PBE0-D3(BJ), in VASP, 19 runs (2 to 107 atoms): 162 to 7,142 s each on 16 vCPUs (AMD EPYC, Intel Xeon).", "r²SCAN+rVV10 vibrations of the reacting atoms, by finite differences, in VASP, 20 runs (105 to 107 atoms): 1,119 to 6,059 s each on 16 vCPUs (AMD EPYC, Intel Xeon).", "r²SCAN+rVV10 single points with no spin, opposed spins and as a triplet, in VASP, 10 runs (107 atoms): 1,824 to 8,706 s each on 16 vCPUs (AMD EPYC, Intel Xeon).", "r²SCAN+rVV10 relaxation of the film once the gas is taken out, in VASP, with the learned potential PET-MAD choosing the steps, 5 runs (105 atoms): 548 to 1,072 s each on 16 vCPUs (AMD EPYC, Intel Xeon).", "r²SCAN+rVV10 relaxation and vibrations of the free gas, in VASP (2 atoms): 198 s on 16 vCPUs (AMD EPYC)."]}